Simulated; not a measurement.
{"formula": "RbNa2Np3S8", "space_group": "Cm", "property": "magnetic ground state among collinear orders", "method": {"name": "r²SCAN+rVV10", "program": "dft", "known_error": "On compounds of Ce, Yb and the actinides in our tests, it told rightly whether a magnet has a net moment or is an antiferromagnet in 29 of 41, and gave moments to 30 of 43 that have no magnetic order."}, "notes": ["The moments are spins alone, and a site's is that within a sphere whose radius is about 0.4 of its atom's shortest bond.", "A label such as Np2 counts that element's sites, in the structure's order.", "The values with spin–orbit coupling rest on a further run, with no atom moved and the spins started along c. All the others leave it out. A small change in an actinide's spin doesn't show that the coupling matters little.", "A partly filled 5f shell has several states in r²SCAN, and a calculation can end in one that is up to 0.1 eV per atom above the lowest, with another gap and another ranking of the magnetic orders. An order of the 5f electrons can distort a crystal far more here than it really does: in our tests it strained a cubic one by 3.5%.", "The moments on neptunium are the spins alone, without the orbital moment, which opposes the spin and is usually as large or larger. The real moments on neptunium, and their order, may be quite different, or they may vanish.", "r²SCAN puts the filled 5f levels of neptunium too high and the empty ones too low, so the real gap may be much wider than r²SCAN's."], "caution": "Some of these results are doubtful; see the notes after them.", "structure": {"cell": {"a": 13.891, "b": 8.271, "c": 9.159, "beta": 130.77}, "sites": [["Rb", "2a", 0, 0, 0], ["Na", "2a", 0.3201, 0, 0.7813], ["Na", "2a", 0.6781, 0, 0.9267], ["Np", "2a", 0.6803, 0, 0.4161], ["Np", "4b", 0.4324, 0.2476, 0.4221], ["S", "2a", 0.4256, 0, 0.2088], ["S", "2a", 0.427, 0, 0.6046], ["S", "2a", 0.9314, 0, 0.2477], ["S", "2a", 0.9333, 0, 0.613], ["S", "4b", 0.1834, 0.2923, 0.2084], ["S", "4b", 0.1852, 0.2887, 0.6357]], "relaxed_in": "r²SCAN+rVV10", "starting_structure": "a calculated one from the Alexandria database"}, "values": {"magnetic_order": "ferromagnetic", "kind_of_order_is_decided_in_this_method": false, "net_moment_μB_per_formula_unit": 8.0, "magnetisation_T": 0.23, "site_moments_μB": {"Np2": 2.89, "Np1": 2.52, "S1": -0.09, "S4": -0.09, "S5": -0.15, "S3": -0.11, "S6": -0.13, "S2": -0.1}, "with_spin_orbit": {"sizes_of_spin_moments_μB": {"Np": {"from": 2.35, "to": 2.72}}, "net_spin_moment_μB_per_formula_unit": 7.64}, "without_it_on_the_same_k_points": {"sizes_of_spin_moments_μB": {"Np": {"from": 2.52, "to": 2.89}}, "net_spin_moment_μB_per_formula_unit": 8.0}, "list_of_orders_from_another_structure_or_filling": [{"order": "parallel spins with another filling of the orbitals", "energy_meV_per_magnetic_atom": -22}, {"order": "parallel spins", "energy_meV_per_magnetic_atom": 0}, {"order": "spins opposed in none of the Np–Np pairs at 4.07 Å, none at 4.09 Å and all at 7.39 Å", "energy_meV_per_magnetic_atom": 0.2}, {"order": "spins opposed in 2/3 of the Np–Np pairs at 4.07 Å, none at 4.09 Å and 1/3 at 7.39 Å", "energy_meV_per_magnetic_atom": 0.9}]}, "ground_state": {"method": "r²SCAN+rVV10", "program": "dft", "energy_above_hull_meV_per_atom": 150}, "notes_on_the_results": {"notes": ["By their coarse meshes of k-points, the list's energies can be several meV off.", "The runs in the list of orders had another structure, spin state or filling of the orbitals than the ground state, so their energies don't measure the coupling of its spins.", "The crystal's relaxation began in space group R3m with 14 atoms in the primitive cell, and didn't keep that symmetry.", "The magnetic order is undecided, since an order that lay near or below parallel spins in rougher runs has no final run on this structure. The values are for the lowest that has one.", "This is the lowest state found from nine collinear starts. The list's distances and energies, per Np, are from rougher runs with fewer k-points, on the structure to which parallel spins first relaxed. With the two compared states relaxed and with the full k-points, the best other state (spins opposed in 2/3 of the pairs at 4.07 Å, 2/3 at 4.09 Å and 1/3 at 7.39 Å) lies 38 meV per Np higher. The list leaves out further states, from +15.6 up. In the list, the states at 0, +0.2 and +0.9 are metals.", "Parallel spins gain 65 meV per Np by a distortion that changes the crystal's symmetry, to which an opposed order led. Much of that gain may come from another filling of the f orbitals, and not from the atoms' moves.", "Another order, which lay 0.2 meV per Np above parallel spins in the rougher runs, has no final run on this state's structure. So their lead may be smaller."]}}